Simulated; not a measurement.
{"fragment": "CH2CNHCH2", "formula": "C3H5N", "face": "Ni(111)", "about": "Part of a network of reactions for the thermal atomic layer deposition of Ni on itself. The slab was cut from the crystal at rev-vdW-DF2's lattice (a = 3.497 Å), and is 6.1 Å thick, with its lowest 50% of atoms held. It's a magnet in rev-vdW-DF2, with up to 0.7 μB on an atom, and the learned potentials that proposed its structures take no spin. In rev-vdW-DF2's tests of this slab with Cl, CO and an adatom, a finer k-mesh than the energies' moved an energy of adsorption by up to 0.01 eV (0.8%), a wider cell (where the site was the same) by 0.007 eV (0.4%), and more held layers by 0.01 eV (0.6%), where the percentages are of those energies' mean size. r²SCAN+rVV10 makes the clean slab a stronger magnet than rev-vdW-DF2 does (0.81 μB an atom against 0.65), and can stand apart on it: counted from CH₄ and H₂, it puts a C atom 0.48 eV higher, against at most 0.13 on the pure metals without spin.", "method": "Plane-wave PAW DFT. rev-vdW-DF2 made the structures and vibrations, from starts that learned potentials proposed, and r²SCAN+rVV10, optB88-vdW and RPBE are single points on those structures. optB88-vdW is close kin to rev-vdW-DF2, so their agreement shows little, and RPBE has no dispersion, so it binds large fragments too weakly. A star marks what is adsorbed. Each fragment is alone in its cell on a clean face, where a film that grows is crowded and rough. Energies are electronic, with no zero-point energy unless they say so. The slab is Ni64, with its lowest 32 atoms held, in a cell of 0.85 nm² by 22.5 Å, with a dipole correction. Its k-mesh is 2×2 shifted for structures and 3×3 shifted for energies, which are extrapolated from a Gaussian smearing of 0.2 eV. Each energy had a search for lower electronic states. rev-vdW-DF2's also tested for a magnet, and the other methods have spin only where it found one. Free molecules and solids were relaxed in rev-vdW-DF2 too, in cells and meshes of their own, and each method has one cutoff for them and the slab. Atoms count as bonded within 1.22 times the sum of their covalent radii plus 0.1 Å, and hollows of different stacking aren't told apart. Wavenumbers are with the slab held still, so by the reduced mass the stretch of a bond to one of its atoms is too low, by up to about half where that atom is much the lighter.", "search": "The learned potential PET-MAD relaxed 112 starts, which were made by docking it at random sites. It then tried 64 changes to the lowest. Another learned potential relaxed 144 more starts. DFT relaxed 5 of the proposed structures.", "known_errors": ["Against 9 binding energies of H, O and small molecules on Ru, Rh and Ir, derived from measurements, the mean absolute error was 0.33 eV (29% of the mean size) in rev-vdW-DF2, 0.49 (43%) in r²SCAN+rVV10, 0.33 (29%) in optB88-vdW and 0.29 (25%) in RPBE. In rev-vdW-DF2, all of them were too strong. RPBE's error is mostly that of NH₃ and two alkanes, which it binds too weakly or not at all. In rev-vdW-DF2, 7 differences between them of over 0.2 eV (0.61 on average) were 25% off, and 100% had the right sign. So rev-vdW-DF2 missed our pass mark (0.2 eV and 25%, with differences under 50% off and 85% right in sign). Trends between faces are barely tested. No measured case had a halogen, a precursor or a large ligand, or was on Mo or a compound.", "A random 75 early fragments were searched again, about three times as hard and from another seed. In rev-vdW-DF2 that found a state over 0.1 eV lower (3% of a mean formation energy) in 6 of them, by at most 0.8 eV. The larger ones among them had had about 50 to 65 starts on PET-MAD, where later ones have 112."], "first_starts_that_became_something_else_on_PET-MAD": {"cyclo[C(CH2)CH2NH]*": 1}, "formation_energy_eV": {"reaction": "3 CH4(g) + NH3(g) → CH2CNHCH2* + 5 H2(g)", "rev-vdW-DF2": 3.17, "r²SCAN+rVV10": 3.54, "optB88-vdW": 3.21, "RPBE": 4.91, "range": "1.74 eV, 47% of their mean size (0.37 eV without RPBE)", "signs": "agree"}, "in_rev-vdW-DF2": {"bonded": "C to 1 Ni (×2); C to 3 Ni; N to 1 Ni", "bonds_to_the_slab_Å": {"C1–Ni(s)": [2.03], "C4–Ni(s)": [1.88, 2.12, 2.32], "N5–Ni(s)": [2.0], "C7–Ni(s)": [1.95]}, "own_bonds_Å": {"C1–H2": 1.1, "C1–H3": 1.09, "C1–C4": 1.42, "C4–N5": 1.42, "N5–H6": 1.03, "N5–C7": 1.46, "C7–H8": 1.1, "C7–H9": 1.1}, "bader_charge_e": -0.42, "bader_charges_e": {"C1": -0.14, "H2": 0.02, "H3": 0.05, "C4": 0.09, "N5": -1.04, "H6": 0.38, "C7": 0.16, "H8": 0.03, "H9": 0.05}, "work_function_eV": {"clean": 5.33, "with_it": 4.26}, "d_band_centre_of_the_bonded_atoms_when_clean_eV": -1.46, "moment_of_the_cell_μB": {"clean": 41.45, "with_it": 39.8}, "largest_move_of_a_slab_atom_Å": 0.13, "wavenumbers_cm-1": "119 125 181 271 306 383 444 498 509 606 635 744 844 869 983 1037 1099 1170 1226 1365 1404 1417 2927 2958 3011 3051 3295", "poses_and_their_eV_above_it_on_the_structures_mesh": [["C to 1 Ni (×2); C to 3 Ni; N to 1 Ni", 0.0], ["C to 1 Ni; C to 3 Ni; N to 1 Ni; C to 2 Ni", 0.03], ["C to 1 Ni (×2); C to 3 Ni; N to 1 Ni", 0.03], ["C to 2 Ni (×2); H to 1 Ni; C to 1 Ni", 0.27], ["C to 1 Ni (×2); C to 2 Ni; N to 1 Ni", 0.27]], "structure_Å": "C1 0.00 0.00 2.10; H2 0.12 0.85 2.79; H3 -0.90 -0.60 2.29; C4 1.15 -0.63 1.56; N5 2.43 -0.15 1.95; H6 2.44 0.58 2.69; C7 3.55 -1.08 1.94; H8 4.42 -0.59 2.39; H9 3.30 -2.02 2.45; Ni(s) 0.02 0.44 0.12; Ni(s) 2.55 0.46 0.05; Ni(s) 1.23 -1.79 0.08; Ni(s) 3.79 -1.71 0.11"}, "run_times": ["a search for a fragment's poses with the learned potential PET-MAD (73 atoms): 542 s on 16 vCPUs (AMD EPYC).", "relaxations with a learned potential, and not DFT (73 atoms): 21 s on one shared H100.", "rev-vdW-DF2 relaxation of a slab, 6 runs (64 to 73 atoms): 78 to 389 s each on 16 vCPUs (AMD EPYC, Intel Xeon).", "rev-vdW-DF2 single point on a slab, with a search for lower electronic states, 4 runs (64 to 73 atoms): 145 to 280 s each on 16 vCPUs (AMD EPYC, Intel Xeon).", "r²SCAN+rVV10 single point on a slab, with a search for lower electronic states, 2 runs (64 to 73 atoms): 550 to 594 s each on 16 vCPUs (Intel Xeon).", "optB88-vdW single point on a slab, with a search for lower electronic states, 2 runs (64 to 73 atoms): 158 to 227 s each on 16 vCPUs (AMD EPYC, Intel Xeon).", "RPBE single point on a slab, with a search for lower electronic states, 2 runs (64 to 73 atoms): 178 to 316 s each on 16 vCPUs (Intel Xeon).", "rev-vdW-DF2 force constants of an adsorbate by finite differences in the DFT code, 2 runs (73 atoms): 759 to 900 s each on 16 vCPUs (AMD EPYC, Intel Xeon)."]}